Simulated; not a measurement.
{"formula": "BaYPd4In2", "space_group": "P-6m2", "property": "electric field gradients and quadrupole couplings", "method": {"name": "r²SCAN", "program": "our DFT code", "known_error": "In our tests on 74 crystals, 83 quadrupole couplings of various elements lay typically 10% from the measured ones, and within 25% four times in five, though small ones can be far off."}, "notes": ["The gradients are for atoms at rest. Vzz is the tensor's principal value of largest size. A coupling is the size of eQVzz/h, for the isotope's tabulated quadrupole moment Q (Stone, IAEA, INDC(NDS)-0833, 2021). A site's number counts its element's sites in the structure's order.", "Spin–orbit coupling is left out, which can move the gradients at and beside In. In our tests it moved some heavy elements' by next to nothing, and Bi's in Bi₂Se₃ by over half."], "caution": "Some of these results are doubtful; see the notes after them.", "structure": {"cell": {"a": 4.611, "c": 9.936}, "sites": [["Ba", "1a", 0, 0, 0], ["Y", "1d", "1/3", "2/3", 0.5], ["Pd", "2g", 0, 0, 0.35], ["Pd", "2h", "1/3", "2/3", 0.2157], ["In", "2i", "2/3", "1/3", 0.2763]], "relaxed_in": "r²SCAN", "starting_structure": "a calculated one from the Open Quantum Materials Database"}, "values": {"sites": {"Ba": {"Vzz_1e21_V_per_m2": -15.4, "asymmetry": 0.0, "isotope": "137Ba", "quadrupole_coupling_size_MHz": 87.7, "highest_NQR_line_MHz": 43.8}, "Y": {"Vzz_1e21_V_per_m2": -4.49, "asymmetry": 0.0}, "Pd1": {"Vzz_1e21_V_per_m2": -1.2, "asymmetry": 0.0, "isotope": "105Pd", "quadrupole_coupling_size_MHz": 19.1, "highest_NQR_line_MHz": 5.73}, "Pd2": {"Vzz_1e21_V_per_m2": 11.6, "asymmetry": 0.0, "isotope": "105Pd", "quadrupole_coupling_size_MHz": 186, "highest_NQR_line_MHz": 55.7}, "In": {"Vzz_1e21_V_per_m2": 18.9, "asymmetry": 0.0, "Vzz_axis": "along c", "isotope": "115In", "quadrupole_coupling_size_MHz": 352, "highest_NQR_line_MHz": 58.7}}}, "ground_state": {"method": "r²SCAN", "program": "our DFT code", "energy_above_hull_meV_per_atom": 23, "magnetic_order": "none"}, "notes_on_the_results": {"notes": ["By Löwdin's projections, In's p orbital along the axis of Vzz holds 0.63 electrons, and the two across it 0.79 each on average. These counts move charge from anions to cations, so they compare only between sites with like neighbours, and to about 0.03 electron. In our tests an imbalance of under 0.2 electron followed the gradient poorly.", "The gradient at Pd1 and Pd2 is what is left of large parts that cancel. In our repeats of gradients over 0.3 × 10²¹ V/m² that passed our other checks, our DFT code's and VASP's sizes differed by over a quarter at 3 of 36 sites of Pd and 12 of 55 of Pt.", "At Ba, Y, Pd1 and Pd2, a coarser mesh of k-points may change the gradient by up to a quarter, or by 0.04 × 10²¹ V/m² where it is small."]}, "run_times": {"this_property": ["Our DFT code, r²SCAN single point with electric field gradients (8 atoms, 2,916 k-points): 24 s on 16 vCPUs (AMD EPYC).", "Our DFT code, r²SCAN single point with electric field gradients (8 atoms, 1,372 k-points): 31 s on 4 vCPUs (AMD EPYC).", "Our DFT code, r²SCAN single point (8 atoms, 605 k-points): 25 s on 4 vCPUs (AMD EPYC).", "Together these used 10 vCPU-minutes."]}}